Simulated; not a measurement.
{"series": "Capture at the levels of As_N–F_i in wurtzite GaN", "what_changes": "the charge", "about": "These values are gathered from the members' own records, and the series may have further members that aren't given here. A pair of members is compared in the methods that have both. The methods disagree on it if two put it in opposite orders, each by more than any stated margin, and it's otherwise too close to tell if one is within that margin. Signs are counted likewise. A percentage is null where the mean size is within the margin. Agreement between methods doesn't show that they're right.", "quantities": [{"quantity": "the level above the valence band, in eV", "methods_and_checks": ["DFT, in supercells of 120 to 224 sites, with the screened hybrid HSE06, r²SCAN with 1/ε∞ of exact exchange (DD-r²SCAN), the middle-range hybrid HISS and plain r²SCAN. Each has its own band edges and its own curves, along the line between the two charges' minima. A small v is a vacancy. HSE06's levels passed their lab check, missing 55 measured ones, mostly in Si, Ge and GaN, by 0.13 eV on average (10% of the gap), while HISS's and r²SCAN's failed it. HSE06's differences within a host missed by 0.14 eV, nearly their own mean size, its only three in oxides were about 0.4 eV too shallow, and no gate oxide or silicon nitride was checked."], "members": [{"member": "(+3/+2)", "note": "+2 is never the stable charge. Its own record has further notes. In As_N–F_i(+3), As has left its site. In As_N–F_i(+2), As has left its site.", "HSE06": 1.05, "DD-r²SCAN": 1.17, "HISS": 1.42, "r²SCAN": 0.39}, {"member": "(0/-1)", "note": "0 is never the stable charge. Its own record has further notes.", "HSE06": 1.45, "DD-r²SCAN": 1.63, "HISS": 1.72, "r²SCAN": 0.97}], "agreement": {"margin": 0.03, "all methods": {"on_each_member's_sign": {"disagree": 0}, "on_each_pair's_order": {"disagree": 0}}, "DD-r²SCAN against HSE06": {"on_each_member's_sign": {"disagree": 0}, "on_each_pair's_order": {"disagree": 0}, "mean_difference": 0.15, "mean_absolute_difference_as_percent_of_the_mean_size": 12.0, "mean_absolute_difference_in_changes_between_members_as_percent_of_their_mean_size": 15.0}, "HISS against HSE06": {"on_each_member's_sign": {"disagree": 0}, "on_each_pair's_order": {"disagree": 0}, "mean_difference": 0.32, "mean_absolute_difference_as_percent_of_the_mean_size": 25.6, "mean_absolute_difference_in_changes_between_members_as_percent_of_their_mean_size": 25.0}, "r²SCAN against HSE06": {"on_each_member's_sign": {"disagree": 0}, "on_each_pair's_order": {"disagree": 0}, "mean_difference": -0.57, "mean_absolute_difference_as_percent_of_the_mean_size": 45.6, "mean_absolute_difference_in_changes_between_members_as_percent_of_their_mean_size": 45.0}}}, {"quantity": "the mean of the two charges' relaxation energies, in eV", "methods_and_checks": ["DFT, in supercells of 120 to 224 sites, with the screened hybrid HSE06, r²SCAN with 1/ε∞ of exact exchange (DD-r²SCAN), the middle-range hybrid HISS and plain r²SCAN. Each has its own band edges and its own curves, along the line between the two charges' minima. A small v is a vacancy. These missed their lab check: 20 in HSE06, mostly in GaN, were too large by 0.17 eV on average (53% of their mean), as an offset and not a factor, though changes within a host were good to 28%."], "members": [{"member": "(+3/+2)", "note": "+2 is never the stable charge. Its own record has further notes. In As_N–F_i(+3), As has left its site. In As_N–F_i(+2), As has left its site.", "HSE06": 1.59, "DD-r²SCAN": 1.65, "HISS": 1.84, "r²SCAN": 1.42}, {"member": "(0/-1)", "note": "0 is never the stable charge. Its own record has further notes.", "HSE06": 0.77, "DD-r²SCAN": 0.78, "HISS": 0.87, "r²SCAN": 0.65}], "agreement": {"margin": 0.03, "all methods": {"on_each_member's_sign": {"disagree": 0}, "on_each_pair's_order": {"disagree": 0}}, "DD-r²SCAN against HSE06": {"on_each_member's_sign": {"disagree": 0}, "on_each_pair's_order": {"disagree": 0}, "mean_difference": 0.035, "mean_absolute_difference_in_changes_between_members_as_percent_of_their_mean_size": 6.1}, "HISS against HSE06": {"on_each_member's_sign": {"disagree": 0}, "on_each_pair's_order": {"disagree": 0}, "mean_difference": 0.175, "mean_absolute_difference_as_percent_of_the_mean_size": 14.8, "mean_absolute_difference_in_changes_between_members_as_percent_of_their_mean_size": 18.3}, "r²SCAN against HSE06": {"on_each_member's_sign": {"disagree": 0}, "on_each_pair's_order": {"disagree": 0}, "mean_difference": -0.145, "mean_absolute_difference_as_percent_of_the_mean_size": 12.3, "mean_absolute_difference_in_changes_between_members_as_percent_of_their_mean_size": 6.1}}}, {"quantity": "the classical barrier to capturing an electron, in eV, where the level is in the gap and the curves give one under 2.5", "methods_and_checks": ["DFT, in supercells of 120 to 224 sites, with the screened hybrid HSE06, r²SCAN with 1/ε∞ of exact exchange (DD-r²SCAN), the middle-range hybrid HISS and plain r²SCAN. Each has its own band edges and its own curves, along the line between the two charges' minima. A small v is a vacancy. These missed their lab check: half of 16 in HSE06 were 0.12 to 2.3 eV where the measured activation energy is under 0.09, so a high one doesn't show that the real capture is slow."], "members": [{"member": "(+3/+2)", "note": "+2 is never the stable charge. Its own record has further notes. In As_N–F_i(+3), As has left its site. In As_N–F_i(+2), As has left its site. HSE06's, DD-r²SCAN's, HISS's and r²SCAN's rest on an extended curve.", "HSE06": 0.0, "DD-r²SCAN": 0.05, "HISS": 0.01, "r²SCAN": 0.0}, {"member": "(0/-1)", "note": "0 is never the stable charge. Its own record has further notes."}]}, {"quantity": "the classical barrier to capturing a hole, in eV, where the level is in the gap and the curves give one under 2.5", "methods_and_checks": ["DFT, in supercells of 120 to 224 sites, with the screened hybrid HSE06, r²SCAN with 1/ε∞ of exact exchange (DD-r²SCAN), the middle-range hybrid HISS and plain r²SCAN. Each has its own band edges and its own curves, along the line between the two charges' minima. A small v is a vacancy. These missed their lab check: half of 16 in HSE06 were 0.12 to 2.3 eV where the measured activation energy is under 0.09, so a high one doesn't show that the real capture is slow."], "members": [{"member": "(+3/+2)", "note": "+2 is never the stable charge. Its own record has further notes. In As_N–F_i(+3), As has left its site. In As_N–F_i(+2), As has left its site.", "HSE06": 0.02, "DD-r²SCAN": 0.0, "HISS": 0.0}, {"member": "(0/-1)", "note": "0 is never the stable charge. Its own record has further notes. HSE06's, DD-r²SCAN's, HISS's and r²SCAN's rest on an extended curve."}]}]}